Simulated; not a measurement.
{"formula": "V4CrFe", "space_group": "P4/mmm", "property": "orbital make-up of the electronic states", "method": {"name": "r²SCAN, with Löwdin's projections of the states", "program": "our DFT code", "known_error": "In our tests on 61 crystals, our DFT code and VASP agreed within 0.05 eV on a centre and 1 point on a share nine times in ten, but another choice of orbitals often changes a share by 10 to 60% of itself, and typically moves a centre by 0.1 eV, or by 0.3 for an early metal's d and 0.7 for a metal's p."}, "notes": ["Our DFT code projects the states on free atoms' orbitals, made orthogonal by Löwdin's method, and our own script averages over energy, so counts and shares are approximate.", "A shell's centre is the mean energy of the middle 80% of its filled states, over all its element's atoms, and its marks are the means around their 10% and 90% points. Its count includes its share of the bonds, so a formally empty shell has one too.", "Energies are from the Fermi level, and states are counted down to −12 eV, or −17 for V 3d and Cr 3d. A shell may have gaps between its marks, so its centre is a mean and needn't be a level. Weight in a distant band can pull a mark far out, and the centre too.", "Densities of states are of both spins, and are converged to about 5%, except beside narrow peaks and in dips. Those at the Fermi level are averaged over about 0.1 eV, so beside a steep edge they take in its tail.", "The rest of the states lies in shells that aren't named, such as most elements' outer s, or in no orbital, as between the atoms. Most metals' empty p shells aren't projected on, so their neighbours' counts and shares take in part of that weight.", "The remaining notes are on the crystal's structure and ground state.", "r²SCAN puts the magnetic metals Cr, Fe and Co too low in energy beside many of their compounds, so one that has been made can seem unstable, most of all where that element is among its competing phases.", "r²SCAN can give a metal moments that are too large, or that the real one lacks, and can choose the wrong order."], "caution": "The crystal's structure or ground state is in some doubt; see the notes after the results.", "structure": {"cell": {"a": 2.927, "c": 8.83}, "sites": [["V", "2g", 0, 0, 0.3371], ["V", "2h", 0.5, 0.5, 0.1621], ["Cr", "1a", 0, 0, 0], ["Fe", "1d", 0.5, 0.5, 0.5]], "relaxed_in": "r²SCAN", "starting_structure": "a calculated one from the Alexandria database"}, "values": {"filled_shells": {"V 3d": {"electrons_per_atom": 4.0, "centre_eV": -1.7, "lower_mark_eV": -3.4, "upper_mark_eV": -0.4}, "Cr 3d": {"electrons_per_atom": 5.3, "centre_eV": -1.64, "lower_mark_eV": -3.2, "upper_mark_eV": -0.5}, "Fe 3d": {"electrons_per_atom": 6.8, "centre_eV": -2.58, "lower_mark_eV": -3.9, "upper_mark_eV": -1.0}}, "states_at_the_fermi_level_per_eV_per_atom": 0.68, "mean_states_per_eV_per_atom_in_ranges_from_the_fermi_level": {"−1.5 to 0 eV": 1.43, "−0.3 to 0 eV": 0.77, "0 to 0.3 eV": 0.66, "0 to 1.5 eV": 0.85}, "shares_at_the_fermi_level_percent": {"V 3d": 64, "Cr 3d": 15, "Fe 3d": 6, "the rest": 16}, "states_at_the_fermi_level_per_eV_per_atom_of_its_element": {"V 3d": 0.65, "Cr 3d": 0.61, "Fe 3d": 0.23}}, "ground_state": {"method": "r²SCAN", "program": "our DFT code", "energy_above_hull_meV_per_atom": 8, "magnetic_order": "ferrimagnetic", "kind_of_order_is_decided_in_this_method": false}, "notes_on_the_results": {"notes": ["Within 1.5 eV of the Fermi level the density of states, per eV and atom and averaged over about 0.1 eV, is highest (1.79) at −1.05 eV. Within 1.5 eV of the Fermi level it is lowest (0.63) at +0.30 eV.", "The remaining notes are on the crystal's structure and ground state.", "Another structure of this formula, one built by analogy with a form of V₄MnFe, in space group C2/m, lies 7 meV per atom below the crystal."]}, "run_times": {"this_property": ["Our DFT code, r²SCAN single point with density of states (6 atoms, 576 k-points, 3,872-point k-mesh for the density of states, spin-polarised): 30 s on 16 vCPUs (AMD EPYC)."]}}